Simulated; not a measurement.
{"formula": "La2CuZnO6", "space_group": "R-3", "property": "plasma frequency and Fermi velocity", "method": {"name": "r²SCAN", "program": "The DFT code and BoltzTraP2 26.3.1", "known_error": "In our tests on 28 metals, its plasma frequencies missed the measured ones by 13% in the median and were mostly too high, most of all in the magnets Fe and FeSn, at 1.7 and 2.6 times the measured."}, "notes": ["BoltzTraP2 interpolated the bands from 2314 irreducible k-points. The sums over the Fermi surface are at 300 K, without spin–orbit coupling. The plasma frequency is Drude's, unscreened. All electrons are taken to have one mean free path λ, which isn't calculated. Correlations that make electrons heavier are left out.", "These are the figures of the magnetic order that is given, and can change much with that order.", "The remaining notes are on the crystal's structure and ground state.", "Without a U, r²SCAN can turn an insulating oxide or halide with moments into a metal.", "r²SCAN can give a metal moments that are too large, or that the real one lacks, and can choose the wrong order."], "caution": "The crystal's structure or ground state is in some doubt; see the notes after the results.", "structure": {"cell": {"a": 5.542, "c": 13.214}, "sites": [["La", "6c", 0, 0, 0.2493], ["Cu", "3a", 0, 0, 0], ["Zn", "3b", 0, 0, 0.5], ["O", "18f", 0.0086, 0.4453, 0.7491]], "relaxed_in": "r²SCAN", "starting_structure": "a calculated one from the Alexandria database"}, "values": {"plasma_frequency_eV": 1.98, "rms_fermi_velocity_1e5_m_per_s": 3.6, "resistivity_times_mean_free_path_1e-16_ohm_m2": 48.5, "lowest_plasma_frequency_eV": 1.88, "highest_plasma_frequency_eV": 2.18, "resistivity_times_mean_free_path_along_best_axis_1e-16_ohm_m2": 42.6, "resistivity_times_mean_free_path_along_worst_axis_1e-16_ohm_m2": 52.2, "spin_polarisation_of_current_percent": 100}, "ground_state": {"method": "r²SCAN", "program": "dft", "energy_above_hull_meV_per_atom": 46, "magnetic_order": "ferromagnetic"}, "notes_on_the_results": {"notes": ["The plasma frequency is 1.88 eV in the ab plane and 2.18 along c, with a root mean square of 1.98.", "The resistivity times λ is 52.2 × 10⁻¹⁶ Ω m² in the ab plane and 42.6 along c, with a harmonic mean of 48.5.", "The mean plasma frequency is 1.98 eV for the majority spin and 0.04 eV for the minority spin, which add in squares. In these sums the two spins have 0.13 and 0.00 states per eV and atom. With one relaxation time, the current's spin polarisation is 100%, in favour of the majority spin.", "The remaining notes are on the crystal's structure and ground state.", "The Cu ions lie on a symmetry axis and, by a rough count from the net moment, may have their d level partly filled, and no run started from a Jahn–Teller distortion that alternates from ion to ion. So r²SCAN could have missed a gap that needs such a distortion, or an order of the orbitals or charges."]}, "run_times": {"this_property": ["r²SCAN single point with band energies, 9 runs (10 atoms, 1,024 k-points, spin-polarised): from 11 s (bands at 115 k-points) to 53 s (bands at 825 k-points) on 16 vCPUs, summing to 3.8 min.", "BoltzTraP2, band interpolation and Boltzmann transport, 4 runs (10 atoms, 3 bands): from 3 s (115 irreducible k-points) to 31 s (2,314 irreducible k-points) on 4 vCPUs (AMD EPYC), summing to 42 s.", "Together these used 63 vCPU-minutes."]}}